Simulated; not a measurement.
{"formula": "NdZn5", "space_group": "P6/mmm", "property": "orbital make-up of the electronic states", "method": {"name": "r²SCAN, with Löwdin's projections of the states", "program": "our DFT code", "known_error": "In our tests on 61 crystals, our DFT code and VASP agreed within 0.05 eV on a centre and 1 point on a share nine times in ten, but another choice of orbitals often changes a share by 10 to 60% of itself, and typically moves a centre by 0.1 eV, or by 0.3 for an early metal's d and 0.7 for a metal's p."}, "notes": ["Our DFT code projects the states on free atoms' orbitals, made orthogonal by Löwdin's method, and our own script averages over energy, so counts and shares are approximate.", "A shell's centre is the mean energy of the middle 80% of its filled states, over all its element's atoms, and its marks are the means around their 10% and 90% points. Its count includes its share of the bonds, so a formally empty shell has one too.", "In our tests against measurement (in arXiv:1505.05245 and arXiv:2007.11150), r²SCAN put the d states of Zn and Cd 1.6 to 3.2 eV too high.", "Energies are from the Fermi level, and states are counted down to −17 eV. A shell may have gaps between its marks, so its centre is a mean and needn't be a level. Weight in a distant band can pull a mark far out, and the centre too.", "Densities of states are of both spins, and are converged to about 5%, except beside narrow peaks and in dips. Those at the Fermi level are averaged over about 0.1 eV, so beside a steep edge they take in its tail.", "The d shell of Nd is wide enough to take in part of the neighbours' states, so its weight in the filled states and at the Fermi level can be too high.", "The remaining notes are on the crystal's structure and ground state.", "Nd is calculated as trivalent, with its 4f electrons held in the core, so their moment and levels are left out. Its PAW file is pslibrary's, regenerated with an added f projector that was set by agreement with VASP."], "caution": "Some of these results are doubtful; see the notes after them.", "structure": {"cell": {"a": 5.352, "c": 4.166}, "sites": [["Nd", "1a", 0, 0, 0], ["Zn", "2c", "1/3", "2/3", 0], ["Zn", "3g", 0.5, 0, 0.5]], "relaxed_in": "r²SCAN", "starting_structure": "a measured one from the Crystallography Open Database"}, "values": {"filled_shells": {"Nd 5d": {"electrons_per_atom": 3.1, "centre_eV": -2.15, "lower_mark_eV": -6.7, "upper_mark_eV": -0.4}, "Zn 3d": {"electrons_per_atom": 10.0, "centre_eV": -7.66, "lower_mark_eV": -8.3, "upper_mark_eV": -7.1}}, "states_at_the_fermi_level_per_eV_per_atom": 0.32, "mean_states_per_eV_per_atom_in_ranges_from_the_fermi_level": {"−1.5 to 0 eV": 0.41, "−0.3 to 0 eV": 0.34, "0 to 0.3 eV": 0.34, "0 to 1.5 eV": 0.31}, "shares_at_the_fermi_level_percent": {"Nd 5d": 44, "Zn 3d": 2, "the rest": 54}, "states_at_the_fermi_level_per_eV_per_atom_of_its_element": {"Nd 5d": 0.86, "Zn 3d": 0.007}}, "ground_state": {"method": "r²SCAN", "program": "our DFT code", "energy_above_hull_meV_per_atom": 0, "magnetic_order_without_4f_moments": "none"}, "notes_on_the_results": {"notes": ["Within 1.5 eV of the Fermi level the density of states, per eV and atom and averaged over about 0.1 eV, is highest (0.51) at −0.90 eV. Within 1.5 eV of the Fermi level it is lowest (0.19) at +0.75 eV.", "The rest of the states lies in shells that aren't named, such as most elements' outer s, or in no orbital, as between the atoms. At the Fermi level it is so large that the named shells are a poor description. Most metals' empty p shells aren't projected on, so their neighbours' counts and shares take in part of that weight.", "The remaining notes are on the crystal's structure and ground state.", "Learned potentials relaxed some other structures of this formula and put them higher, and DFT didn't calculate them, so one may still be lower."]}, "run_times": {"this_property": ["Our DFT code, r²SCAN single point with density of states (6 atoms, 576 k-points, 3,136-point k-mesh for the density of states): 23 s on 4 vCPUs (AMD EPYC)."]}}